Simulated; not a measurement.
{"formula": "Na2Cu(SeO4)2", "space_group": "P-1", "property": "Bader charges", "method": {"name": "r²SCAN+U (U = 3 eV on Cu), with Bader's analysis of the density", "program": "our DFT code", "known_error": "In our tests on over 100 crystals, our DFT code's and VASP's mean charges of an element differed by 0.01 e in the median, and by about 0.3 e at most, in perchlorates, where our DFT code's match a calculation with all the electrons."}, "notes": ["A Bader charge is not an oxidation state: in a salt it's usually smaller, and in an alloy it also counts how the atoms share the space.", "Our own script averages the atoms' charges, and gives any maximum of the density on a bond between two like atoms of a non-metal or metalloid to those atoms.", "The remaining notes are on the crystal's structure and ground state.", "In our tests on ten oxides and oxychlorides of divalent Cu, the gap in r²SCAN with a U missed measured ones by 0.4 eV on average, and was from 1.0 too narrow to 0.4 too wide.", "r²SCAN+U can choose the wrong magnetic order, or give one to a crystal that really has none."], "caution": "The crystal's structure or ground state is in some doubt; see the notes after the results.", "values": {"mean_charges_e": {"Na": 0.91, "Cu": 1.28, "Se": 2.96, "O": -1.13}, "mean_basin_volumes_Å3": {"Na": 8.9, "Cu": 12.0, "Se": 8.1, "O": 16.9}}, "structure": {"cell": {"a": 4.843, "b": 5.904, "c": 7.139, "alpha": 73.47, "beta": 85.2, "gamma": 71.64}, "sites": [["Na", "2i", 0.2971, 0.2685, 0.3168], ["Cu", "1a", 0, 0, 0], ["Se", "2i", 0.3841, 0.3107, 0.789], ["O", "2i", 0.2269, 0.6027, 0.6855], ["O", "2i", 0.2329, 0.2128, 0.0046], ["O", "2i", 0.2776, 0.7057, 0.1602], ["O", "2i", 0.3757, 0.1305, 0.6554]], "relaxed_in": "r²SCAN+U (U = 3 eV on Cu)", "starting_structure": "a calculated one from the Open Quantum Materials Database"}, "ground_state": {"method": "r²SCAN+U", "program": "our DFT code", "energy_above_hull_meV_per_atom": 0, "magnetic_order": "ferromagnetic", "kind_of_order_is_decided_in_this_method": false}, "notes_on_the_results": {"notes": ["The basins leave out 2% of the cell, where the density is under 0.001 electrons per bohr³.", "The remaining notes are on the crystal's structure and ground state.", "The magnetic order is undecided, since the lowest states are too close to rank with confidence.", "The gap depends on the order: in r²SCAN+U and on the same k-points, another state, with opposed spins and no net moment, has a gap that is 0.06 eV wider."]}, "run_times": {"this_property": ["Our DFT code, r²SCAN+U single point with Bader charges (13 atoms, 240 k-points, spin-polarised): 54 s on 16 vCPUs (Intel Xeon)."]}}